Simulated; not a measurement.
{"formula": "Sc5Ir4Au", "space_group": "P4/mmm", "property": "orbital make-up of the electronic states", "method": {"name": "r²SCAN, with Löwdin's projections of the states", "program": "our DFT code", "known_error": "In our tests on 61 crystals, our DFT code and VASP agreed within 0.05 eV on a centre and 1 point on a share nine times in ten, but another choice of orbitals often changes a share by 10 to 60% of itself, and typically moves a centre by 0.1 eV, or by 0.3 for an early metal's d and 0.7 for a metal's p."}, "notes": ["Our DFT code projects the states on free atoms' orbitals, made orthogonal by Löwdin's method, and our own script averages over energy, so counts and shares are approximate.", "A shell's centre is the mean energy of the middle 80% of its filled states, over all its element's atoms, and its marks are the means around their 10% and 90% points. Its count includes its share of the bonds, so a formally empty shell has one too.", "Energies are from the Fermi level, and states are counted down to −12 eV, or −17 for Sc 3d. A shell may have gaps between its marks, so its centre is a mean and needn't be a level. Weight in a distant band can pull a mark far out, and the centre too.", "Densities of states are of both spins, and are converged to about 5%, except beside narrow peaks and in dips. Those at the Fermi level are averaged over about 0.1 eV, so beside a steep edge they take in its tail.", "The rest of the states lies in shells that aren't named, such as most elements' outer s, or in no orbital, as between the atoms. Most metals' empty p shells aren't projected on, so their neighbours' counts and shares take in part of that weight.", "The d shell of Sc is wide enough to take in part of the neighbours' states, so its weight in the filled states and at the Fermi level can be too high.", "These states are calculated without spin–orbit coupling, which would split Au 5d and Ir 5d."], "values": {"filled_shells": {"Sc 3d": {"electrons_per_atom": 1.9, "centre_eV": -2.86, "lower_mark_eV": -5.1, "upper_mark_eV": -0.7}, "Ir 5d": {"electrons_per_atom": 8.1, "centre_eV": -3.03, "lower_mark_eV": -4.4, "upper_mark_eV": -1.7}, "Au 5d": {"electrons_per_atom": 9.6, "centre_eV": -5.24, "lower_mark_eV": -6.1, "upper_mark_eV": -3.9}}, "states_at_the_fermi_level_per_eV_per_atom": 0.28, "mean_states_per_eV_per_atom_in_ranges_from_the_fermi_level": {"−1.5 to 0 eV": 0.39, "−0.3 to 0 eV": 0.32, "0 to 0.3 eV": 0.24, "0 to 1.5 eV": 0.67}, "shares_at_the_fermi_level_percent": {"Sc 3d": 42, "Ir 5d": 20, "Au 5d": 3, "the rest": 36}, "states_at_the_fermi_level_per_eV_per_atom_of_its_element": {"Sc 3d": 0.23, "Ir 5d": 0.14, "Au 5d": 0.084}}, "structure": {"cell": {"a": 3.177, "c": 16.975}, "sites": [["Sc", "1a", 0, 0, 0], ["Sc", "2g", 0, 0, 0.1931], ["Sc", "2g", 0, 0, 0.3878], ["Ir", "2h", 0.5, 0.5, 0.0968], ["Ir", "2h", 0.5, 0.5, 0.2921], ["Au", "1d", 0.5, 0.5, 0.5]], "relaxed_in": "r²SCAN", "starting_structure": "a calculated one from the Alexandria database"}, "ground_state": {"method": "r²SCAN", "program": "our DFT code", "energy_above_hull_meV_per_atom": 0, "magnetic_order": "none"}, "notes_on_the_results": {"notes": ["Within 1.5 eV of the Fermi level the density of states, per eV and atom and averaged over about 0.1 eV, is highest (0.98) at the upper end of that range. Within 1.5 eV of the Fermi level it is lowest (0.22) at +0.25 eV."]}, "run_times": {"this_property": ["Our DFT code, r²SCAN single point with density of states (10 atoms, 363 k-points, 1,764-point k-mesh for the density of states): 19 s on 16 vCPUs (AMD EPYC)."]}}